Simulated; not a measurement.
{"formula": "Ni3TeO6", "space_group": "R3", "property": "the elastic constants, and the bulk, shear and Young's moduli, in a hybrid", "method": {"name": "small strains in a hybrid, starting from the crystal as relaxed in r²SCAN0", "program": "dft", "run_in": "r²SCAN0", "as_run": ["The DFT code strained the relaxed crystal in r²SCAN0. Its stresses aren't corrected for its coarse k-mesh, since we make no such correction for a magnetic insulator."], "in_general": "The crystal is strained slightly along each independent direction, in the hybrid that relaxed it and its own magnetic order. Each cell's atoms are relaxed on a coarse k-mesh, and r²SCAN's change of stress on a fine one corrects for that, except in a magnetic or correlated insulator, or where a strain nearly closes r²SCAN's gap. The moduli are Hill's means at 0 K. The DFT code relaxes the crystal and each strained cell's atoms, and gives the stresses. Our own scripts combine them and fit the constants."}, "notes": ["The DFT code strained the relaxed crystal in r²SCAN0. Its stresses aren't corrected for its coarse k-mesh, since we make no such correction for a magnetic insulator."], "structure": {"cell": {"a": 5.077, "c": 13.715}, "sites": [["Ni", "3a", 0, 0, 0], ["Ni", "3a", 0, 0, 0.2026], ["Ni", "3a", 0, 0, 0.4932], ["Te", "3a", 0, 0, 0.6939], ["O", "9b", 0.0307, 0.6942, 0.7639], ["O", "9b", 0.0427, 0.3714, 0.2704]], "relaxed_in": "r²SCAN0", "starting_structure": "a measured one from the Crystallography Open Database"}, "values": {"bulk_modulus_in_GPa": 195, "shear_modulus_in_GPa": 94, "Young's_modulus_in_GPa": 244}, "notes_on_the_results": {"notes": ["Elastic constants in GPa (atoms relaxed under strains of about 1%, x along a and y in the plane of a and b): C₁₁ = 337, C₁₂ = 148, C₁₃ = 124, C₃₃ = 298, C₄₄ = 92.5, C₁₄ = 5.5, C₁₅ = 0.6.", "A polycrystal, by Hill's mean: bulk modulus 195 GPa, shear modulus 94.3 GPa, Young's modulus 244 GPa, Poisson's ratio 0.29."]}, "run_times": {"this_calculation": ["r²SCAN0 relaxation in a fixed cell for the elastic constants, 5 runs (20 atoms, 32 k-points, spin-polarised): from 51 s (4 steps) to 1.9 min (5 steps) on 16 vCPUs (AMD EPYC), summing to 7.5 min."]}}